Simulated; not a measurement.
{"formula": "Ta2GeB", "space_group": "P6_3/mmc", "property": "Bader charges", "method": {"name": "r²SCAN, with Bader's analysis of the density", "program": "our DFT code", "known_error": "In our tests on over 100 crystals, our DFT code's and VASP's mean charges of an element differed by 0.01 e in the median, and by about 0.3 e at most, in perchlorates, where our DFT code's match a calculation with all the electrons."}, "notes": ["A Bader charge is not an oxidation state: in a salt it's usually smaller, and in an alloy it also counts how the atoms share the space.", "Our own script averages the atoms' charges, and gives any maximum of the density on a bond between two like atoms of a non-metal or metalloid to those atoms.", "Electrons between the atoms, as in an electride, count as an atom's unless the density has a maximum there.", "The values leave out spin–orbit coupling."], "values": {"mean_charges_e": {"Ta": 1.34, "Ge": -0.93, "B": -1.75}, "mean_basin_volumes_Å3": {"Ta": 13.6, "Ge": 19.4, "B": 12.2}}, "structure": {"cell": {"a": 3.275, "c": 12.634}, "sites": [["Ta", "4f", "1/3", "2/3", 0.5974], ["Ge", "2c", "1/3", "2/3", 0.25], ["B", "2a", 0, 0, 0]], "relaxed_in": "r²SCAN", "starting_structure": "a calculated one from the Open Quantum Materials Database"}, "ground_state": {"method": "r²SCAN", "program": "our DFT code", "energy_above_hull_meV_per_atom": 69, "magnetic_order": "none"}, "run_times": {"this_property": ["Our DFT code, r²SCAN single point with Bader charges (8 atoms, 900 k-points): 18 s on 4 vCPUs (AMD EPYC)."]}}